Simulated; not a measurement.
{"formula": "AgTaF6", "space_group": "P-31c", "property": "relaxed structure and formation energy", "method": {"name": "r²SCAN", "program": "dft", "known_error": "On oxides and halides in our tests, it missed measured formation enthalpies by 0.07 eV per atom and volumes by 1% on average. Its competing phases and elements may have used any of our builds. Put on one zero, their energies agreed within 0.13 meV per atom in nine of ten, but about one magnetic run in fifty ended in another state."}, "notes": ["The values with spin–orbit coupling rest on a further run, with no atom moved. All the others leave it out.", "The hull is built from a list of measured and predicted phases of these elements, in the same method. Most of those were relaxed by a learned potential and then loosely by DFT, which in a few left the potential's cell as it was.", "In our tests the cohesive energies of 22 transition metals missed by 0.4 eV per atom on average, and a compound carries its elements' errors in proportion.", "The formation energy is relative to fcc Ag, bcc Ta and F₂ molecules.", "r²SCAN puts Cu's and Ag's filled d levels too high, so such a compound's gap is typically 1 to 2 eV too narrow, and can close.", "With spin–orbit coupling a gap in r²SCAN is usually too narrow, so it needn't be nearer the real one than the gap without."], "values": {"formation_energy_eV_per_atom": -2.96, "energy_above_hull_meV_per_atom": 6, "cohesive_energy_eV_per_atom": 4.97, "band_gap_eV": 3.87, "gap_is_direct": false, "least_direct_gap_eV": 3.88, "density_g_per_cm3": 5.12, "volume_Å3_per_atom": 16.34, "magnetic_order": "none", "formation_energy_with_spin_orbit_eV_per_atom": -2.957, "band_gap_with_spin_orbit_eV": 3.69, "least_direct_gap_with_spin_orbit_eV": 3.69, "dimensions_of_bonding": 3, "is_polar": false, "nearest_neighbours_Å": {"Ta–F": 1.91, "Ag–F": 2.45}, "neighbours": {"Ag": "6 F at 2.45 Å [AgF₆ octahedron, angles 82 to 104°]", "Ta": "6 F at 1.91 Å [TaF₆ octahedron]", "F": "1 Ta at 1.91 Å and 1 Ag at 2.45 Å (Ta–F–Ag 138°)"}, "lowest_mixture_of_other_formulas": [{"formula": "TaF5", "space_group": "C2/m", "share_of_atoms": 0.5, "formation_energy_eV_per_atom": -3.468, "structure_is_from": "the Materials Project"}, {"formula": "Ag3TaF8", "space_group": "C2/c", "share_of_atoms": 0.5, "formation_energy_eV_per_atom": -2.383, "structure_is_by_analogy": true}], "energy_above_that_mixture_meV_per_atom": -34}, "measured": ["Measured on TaAgF6 (P42/mcm): volume 14.98 Å³/atom (diffraction)."], "structure": {"cell": {"a": 5.284, "c": 10.812}, "sites": [["Ag", "2c", "1/3", "2/3", 0.25], ["Ta", "2b", 0, 0, 0], ["F", "12i", 0.0047, 0.2957, 0.103]], "relaxed_in": "r²SCAN", "before_relaxation": {"source": "a calculated one from the Alexandria database", "space_group": "P-31c", "cell": {"a": 5.604, "c": 10.77}, "sites": [["Ag", "2c", "1/3", "2/3", 0.25], ["Ta", "2b", 0, 0, 0], ["F", "12i", 0.0265, 0.2925, 0.104]]}}, "notes_on_the_results": {"notes": ["DFT reaches this structure both by itself and after a learned potential has taken the relaxation's first steps. No distortion of lower symmetry was looked for, except any that an order of spins or orbitals brings, so the crystal may be unstable against one.", "Through its 6 F, Ag shares corners with 6 Ta. Through its 6 F, Ta shares corners with 6 Ag.", "The crystal lies 6 meV per atom above another structure of this formula, a measured one (COD 1509333) in space group P4_2/mcm. That structure has a formation energy of −2.966 eV per atom and 14.6 Å³ per atom, and is listed with 16 atoms in its primitive cell. On its own mesh of k-points, that structure's gap is 3.9 eV in r²SCAN.", "The relaxed crystal is itself among the listed phases, one from Alexandria.", "No moments survive from a start with parallel spins.", "The band gap is indirect, from a point near k = (0.65, −0.31, 0.3) to M. The least direct gap lies at M. Here k is in the reciprocal axes of the conventional cell."]}, "run_times": {"relaxation_and_ground_state": ["The learned potential PET-MAD, first guess at the structure, which DFT may not use (16 atoms): 15 s on 4 vCPUs (AMD EPYC).", "r²SCAN single point, 4 runs (16 atoms): from 10 s (48 k-points, spin-polarised) to 13 s (196 k-points) on 4 vCPUs (AMD EPYC), summing to 43 s.", "r²SCAN relaxation, 3 runs (16 atoms): from 9 s (32 k-points, 4 steps) to 18 s (48 k-points, 8 steps) on 4 vCPUs (AMD EPYC), summing to 45 s.", "r²SCAN single point with band energies, 3 runs (16 atoms, 48 k-points): from 11 s (bands at 21 k-points) to 13 s (bands at 37 k-points) on 4 vCPUs (AMD EPYC), summing to 35 s.", "r²SCAN+SOC single point with band energies, 2 runs (16 atoms, 32 k-points): 7 s (with a search for the band edges over many further k-points) and 8 s (bands at 7 k-points) on 16 vCPUs (AMD EPYC).", "Together these used 13 vCPU-minutes."]}}